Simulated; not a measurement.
{"formula": "La3MgIn12", "space_group": "P4/mmm", "property": "Bader charges", "method": {"name": "r²SCAN, with Bader's analysis of the density", "program": "our DFT code", "known_error": "In our tests on over 100 crystals, our DFT code's and VASP's mean charges of an element differed by 0.01 e in the median, and by about 0.3 e at most, in perchlorates, where our DFT code's match a calculation with all the electrons."}, "notes": ["Sites are numbered by element in the order of the structure's list, and are given only where an element's atoms differ by 0.05 e or more.", "A Bader charge is not an oxidation state: in a salt it's usually smaller, and in an alloy it also counts how the atoms share the space.", "Our own script averages the atoms' charges, and gives any maximum of the density on a bond between two like atoms of a non-metal or metalloid to those atoms.", "Electrons between the atoms, as in an electride, count as an atom's unless the density has a maximum there."], "structure": {"cell": {"a": 4.734, "c": 18.842}, "sites": [["La", "1a", 0, 0, 0], ["La", "2g", 0, 0, 0.2589], ["Mg", "1b", 0, 0, 0.5], ["In", "1c", 0.5, 0.5, 0], ["In", "1d", 0.5, 0.5, 0.5], ["In", "2h", 0.5, 0.5, 0.2437], ["In", "4i", 0, 0.5, 0.1282], ["In", "4i", 0, 0.5, 0.3871]], "relaxed_in": "r²SCAN", "starting_structure": "a calculated one from the Alexandria database"}, "values": {"mean_charges_e": {"La": 1.24, "Mg": 1.48, "In": -0.43}, "charges_of_unlike_sites_e": {"In1": -0.36, "In2": -0.51, "In3": -0.44, "In4": -0.41, "In5": -0.46}, "mean_basin_volumes_Å3": {"La": 24.0, "Mg": 7.9, "In": 28.5}}, "ground_state": {"method": "r²SCAN", "program": "our DFT code", "energy_above_hull_meV_per_atom": 14, "magnetic_order": "none"}, "run_times": {"this_property": ["Our DFT code, r²SCAN single point with Bader charges (16 atoms, 512 k-points): 22 s on 16 vCPUs (AMD EPYC)."]}}